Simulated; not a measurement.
{"property": "hyperfine couplings of a paramagnetic defect, as ESR and ENDOR would see them", "host": "silicon", "formula": "Si", "defect": "Ga on a site of Si next to Sn on a site of Si", "symbol": "Ga_Si–Sn_Si", "charge": 0, "spin_S": "1/2", "method": "Every coupling is calculated by DFT, and not measured, in the plane-wave PAW program VASP 6.6.1 (a patched build), with the tensors as in Szász, Hornos, Marsman and Gali (Phys. Rev. B 88, 075202). Each is under its method's name: the screened hybrid HSE06; DD-PBE0, an unscreened hybrid with a share of 1/ε∞ = 0.089 of exact exchange (with ε∞ from HSE06 in our DFT code); the meta-GGA r²SCAN; or the GGA PBEsol. With less exact exchange a trapped carrier tends to spread further. The cell has 216 sites, on r²SCAN's lattice from our DFT code, with the Γ point alone, a cutoff of 400 eV and the PAW files Ga_GW, Si_GW and Sn_d_GW. The starting structure and the spin came from an earlier search over sites, shapes and spins, in r²SCAN and HSE06 in our DFT code. HSE06 relaxed it at that spin, aiming at forces under 0.05 eV/Å. Each method was then made self-consistent at that one structure and spin, from HSE06's orbitals. To show the one k-point's error, which is probably smaller in the hybrids, PBEsol was also run on a 2×2×2 Monkhorst–Pack mesh. It leaves out the frozen core's polarisation at Ga, Si and Sn. No quadrupole coupling is given for Ga, as the field gradient there depends too much on the PAW file or on spin–orbit coupling. The calculation is scalar-relativistic, with no spin–orbit coupling, and so has no g shift and no orbital term. It has no vibrations either. Nuclear spins, moments and abundances are from EasySpin's table, after Stone (IAEA INDC(NDS)-0658 and 0650).", "lab_check": "For nuclei other than transition-metal guests' own, the method passed its check against 73 measured couplings of 45 centres: HSE06's median error in a coupling's size was 7%, with 65 within 30%. DD-PBE0's was 7%, r²SCAN's 10% and PBEsol's 19%. HSE06's median error in 16 measured quadrupole couplings' sizes was 8%, and 58 of 71 centres had the point group of their source's model. Signs weren't checked, and many of the measured values were read from abstracts or from others' tables. Another 8 measured centres have no finished calculation.", "known_error": "In tests in HSE06 on a few centres, the largest coupling of the atom with the most spin changed by up to 7% in a cell twice as large (5 centres, in SiC, AlN, Si₃N₄ and HfO₂), by up to 3% with a higher cutoff and finer grids (9 centres), and by under 1% when relaxed further (10). In the first two of those tests, weaker couplings changed by up to 11% and 6%. All of those were at the Γ point. For five more centres in smaller cells of InGaZnO₄, In₂O₃ and ZnO, three of them at a mean-value point, the higher cutoff and finer grids changed none by over 4%. In narrower gaps the spin reaches further, and the errors are larger: for Se⁺ in Si, in PBEsol, 512 sites on a mesh changed the nearest Si's coupling by about 20%, and a weaker one by over a factor of two. Each PAW file was tested on a few small radicals or free ions, against all-electron X2C in PySCF in the same functional, with the coupling's operator by our own code. Each isotope below has VASP's error in a for the worst test with s-like spin, and for the worst with pure p or d spin, whose a comes from polarisation alone, where there was such a test. Those errors are percentages of the all-electron HSE06 value, and a positive one lies on the side away from zero. With p or d spin, much of r²SCAN's and PBEsol's difference from HSE06 in a is this error in the core's treatment, so b and the atoms' spins compare the functionals more fairly. The field gradients weren't tested in that way. Quadrupole couplings of B, Zn, Ga, Ge and In may be somewhat off. Searching 61 defects again, with three times the random moves, found a lower state at 7 of their 183 stable charges (4%).", "definitions": "Couplings are for H = S·A·I, with the state's whole spin S, and include the sign of the isotope's magnetic moment. The isotropic part a is the contact term. The axial part b is half of the dipolar principal value of largest size, so an axial tensor has a + 2b along its axis and a − b across it. At g = 2, 28.0 MHz splits a line by 1 mT. Vzz is the electric field gradient's principal value of largest size, and η is |Vxx − Vyy|/|Vzz|. In the methods other than HSE06, b and Vzz are from the principal values whose axes lie nearest to HSE06's. An atom's spin is the net spin, in electrons, of all the space that is nearer to it than to any other atom, so a vacancy's is shared among its neighbours. The parts by angular momentum are those within its PAW sphere, which misses much of a diffuse orbital and can take in some of a neighbour's. Places are in Å from the defect's middle. They and the axes are in the Cartesian frame of the primitive cell below. A small v is a vacancy.", "notes": ["In HSE06 16% of the net spin lies on the half of the cell's atoms that are furthest from the defect and from its main spins, so its couplings probably depend on the cell's size.", "In PBEsol on the mesh a level is partly filled, or a filled one lies above an empty one, so there the state isn't a gapped ground state at this spin."], "structure_in_HSE06": {"in_words": "One Ga lies on a 4-fold site of Si, with 3 Si at 2.36 to 2.37 Å and 1 Sn at 2.66 Å. One Sn lies on a 4-fold site of Si, with 3 Si at 2.53 Å and 1 Ga at 2.66 Å. Those two atoms are 2.66 Å apart.", "atoms_as_element_x_y_z_spin": ["Ga -0.77 0.76 0.77 0.14", "Sn 0.77 -0.76 -0.77 0.19", "Si -2.02 -0.81 2.02 0.02", "Si 0.82 2.01 2.01 0.02", "Si -2.01 2.00 -0.82 0.02", "Si 2.21 0.73 -2.21 0.03", "Si -0.74 -2.20 -2.20 0.03", "Si 2.20 -2.20 0.74 0.03"]}, "spin_on_all_atoms_by_element": {"HSE06": {"Ga": 0.14, "Si": 0.67, "Sn": 0.19}, "DD-PBE0": {"Ga": 0.11, "Si": 0.75, "Sn": 0.15}, "r²SCAN": {"Ga": 0.1, "Si": 0.74, "Sn": 0.15}, "PBEsol": {"Ga": 0.08, "Si": 0.81, "Sn": 0.11}, "PBEsol on the mesh": {"Ga": 0.08, "Si": 0.82, "Sn": 0.1}}, "isotopes": {"¹¹⁹Sn": {"I": "1/2", "γ/2π_MHz/T": -15.966, "natural_abundance_percent": 8.59, "tests_on_radicals": {"with s-like spin": {"all_electron_a_in_HSE06_MHz": -4108, "VASP's_error_percent": {"HSE06": -2, "r²SCAN": -3, "PBEsol": 4}}, "with pure p spin": {"all_electron_a_in_HSE06_MHz": -1134, "VASP's_error_percent": {"HSE06": -9, "r²SCAN": -22, "PBEsol": 8}}, "VASP's_error_in_b_in_HSE06_percent": 0}}, "⁶⁹Ga": {"I": "3/2", "γ/2π_MHz/T": 10.248, "Q_barn": 0.171, "natural_abundance_percent": 60.108, "tests_on_radicals": {"with s-like spin": {"all_electron_a_in_HSE06_MHz": 1783, "VASP's_error_percent": {"HSE06": 1, "r²SCAN": -4, "PBEsol": 1}}, "with pure p spin": {"all_electron_a_in_HSE06_MHz": -310, "VASP's_error_percent": {"HSE06": 6, "r²SCAN": 39, "PBEsol": 2}}, "VASP's_error_in_b_in_HSE06_percent": 3}}, "²⁹Si": {"I": "1/2", "γ/2π_MHz/T": -8.465, "natural_abundance_percent": 4.6832, "tests_on_radicals": {"with s-like spin": {"all_electron_a_in_HSE06_MHz": -416, "VASP's_error_percent": {"HSE06": 1, "r²SCAN": -5, "PBEsol": 2}}, "with pure p spin": {"all_electron_a_in_HSE06_MHz": -145, "VASP's_error_percent": {"HSE06": 3, "r²SCAN": -15, "PBEsol": 8}}, "VASP's_error_in_b_in_HSE06_percent": -1}}}, "about_the_shells": "No symmetry was imposed on the runs. The approximate point group has those of the crystal's operations that keep the nearby atoms within 0.07 Å (0.2 Å in a flexible network, if its bonds match), and the main spins and their couplings within 15%, in HSE06 or on a mesh if one was run. Spins and tensors are averaged over it, since the supercell and its k-point often have less symmetry than the defect. Where they split like nuclei by more than that, the group found is too low. A shell is the nuclei of one element that lie about as far from the defect's middle and whose principal values match within about 5% of the largest, by symmetry or by chance. Its values are their mean, and its place, neighbours and axis are those of one of them. Only the defect's own atoms, those with the most spin and the most strongly coupled are given, and none that lies nearly as close to the defect's image in the next cell. The values are for one frozen structure, whose spin can be gathered on fewer atoms than ESR finds. A real centre that hops or tunnels between like distortions shows their average, and one on another of the host's sites may differ.", "approximate_point_group": "C3v", "shells": [{"nucleus": "¹¹⁹Sn", "count": 1, "role": "the defect's own and the one with the most spin in HSE06", "place_Å": "0.77 -0.76 -0.77", "neighbours": "3 Si at 2.53 Å and 1 Ga at 2.66 Å", "spin_on_each_atom": {"HSE06": 0.192, "DD-PBE0": 0.149, "r²SCAN": 0.15, "PBEsol": 0.111, "PBEsol on the mesh": 0.103}, "spin_in_its_sphere_in_HSE06": {"s": 0.007, "p": 0.128, "d": 0.004}, "axial_b_MHz": {"HSE06": -224, "DD-PBE0": -174, "r²SCAN": -174, "PBEsol": -129, "PBEsol on the mesh": -112}, "principal_values_in_HSE06_MHz": [-614, 56.6, 56.6], "axis_of_b_in_HSE06": "0.58 -0.58 -0.58"}, {"nucleus": "⁶⁹Ga", "count": 1, "role": "the defect's own", "place_Å": "-0.77 0.76 0.77", "from_the_nearest_atom_with_the_most_spin_Å": 2.66, "neighbours": "3 Si at 2.36 to 2.37 Å and 1 Sn at 2.66 Å", "spin_on_each_atom": {"HSE06": 0.137, "DD-PBE0": 0.106, "r²SCAN": 0.105, "PBEsol": 0.079, "PBEsol on the mesh": 0.078}, "spin_in_its_sphere_in_HSE06": {"s": 0.002, "p": 0.106, "d": 0.012}, "isotropic_a_MHz": {"PBEsol": 11.1, "PBEsol on the mesh": 5.74}, "axial_b_MHz": {"HSE06": 41.3, "DD-PBE0": 32.3, "r²SCAN": 32.6, "PBEsol": 24.0, "PBEsol on the mesh": 20.1}, "principal_values_in_HSE06_MHz": [71.1, -52.8, -52.8], "axis_of_b_in_HSE06": "0.58 -0.58 -0.58"}, {"nucleus": "²⁹Si", "count": 3, "place_Å": "-3.35 3.34 0.59", "from_the_nearest_atom_with_the_most_spin_Å": 5.97, "neighbours": "4 Si at 2.35 to 2.36 Å", "spin_on_each_atom": {"HSE06": 0.03, "DD-PBE0": 0.027, "r²SCAN": 0.027, "PBEsol": 0.023, "PBEsol on the mesh": 0.022}, "spin_in_its_sphere_in_HSE06": {"s": 0.001, "p": 0.013, "d": 0.001}, "isotropic_a_MHz": {"HSE06": -8.16, "DD-PBE0": -6.34, "r²SCAN": -10.3, "PBEsol": -6.05, "PBEsol on the mesh": -5.8}, "axial_b_MHz": {"HSE06": -4.57, "DD-PBE0": -4.09, "r²SCAN": -4.1, "PBEsol": -3.48, "PBEsol on the mesh": -2.76}, "principal_values_in_HSE06_MHz": [-17.3, -3.77, -3.4], "axis_of_b_in_HSE06": "0.61 -0.61 -0.51"}, {"nucleus": "²⁹Si", "count": 3, "place_Å": "3.50 -0.75 -3.50", "from_the_nearest_atom_with_the_most_spin_Å": 3.87, "neighbours": "4 Si at 2.35 to 2.36 Å", "spin_on_each_atom": {"HSE06": 0.028, "DD-PBE0": 0.025, "r²SCAN": 0.025, "PBEsol": 0.022, "PBEsol on the mesh": 0.02}, "spin_in_its_sphere_in_HSE06": {"s": 0.001, "p": 0.012, "d": 0.001}, "isotropic_a_MHz": {"HSE06": -6.25, "DD-PBE0": -4.76, "r²SCAN": -8.39, "PBEsol": -4.59, "PBEsol on the mesh": -4.49}, "axial_b_MHz": {"HSE06": -4.17, "DD-PBE0": -3.74, "r²SCAN": -3.74, "PBEsol": -3.18, "PBEsol on the mesh": -2.54}, "principal_values_in_HSE06_MHz": [-14.6, -2.26, -1.89], "axis_of_b_in_HSE06": "0.61 -0.50 -0.61"}, {"nucleus": "²⁹Si", "count": 3, "place_Å": "-0.74 -2.20 -2.20", "from_the_nearest_atom_with_the_most_spin_Å": 2.53, "neighbours": "3 Si at 2.34 to 2.35 Å and 1 Sn at 2.53 Å", "spin_on_each_atom": {"HSE06": 0.026, "DD-PBE0": 0.024, "r²SCAN": 0.022, "PBEsol": 0.021, "PBEsol on the mesh": 0.021}, "spin_in_its_sphere_in_HSE06": {"p": 0.009, "d": 0.002}, "isotropic_a_MHz": {"HSE06": 2.75, "DD-PBE0": 1.76, "r²SCAN": -1.06, "PBEsol": 0.06, "PBEsol on the mesh": -0.25}, "axial_b_MHz": {"HSE06": -3.67, "DD-PBE0": -3.27, "r²SCAN": -3.2, "PBEsol": -2.79, "PBEsol on the mesh": -2.2}, "principal_values_in_HSE06_MHz": [6.94, 5.89, -4.59], "axis_of_b_in_HSE06": "-0.05 0.71 0.71"}, {"nucleus": "²⁹Si", "count": 3, "place_Å": "4.85 -4.85 0.62", "from_the_nearest_atom_with_the_most_spin_Å": 5.94, "neighbours": "4 Si at 2.35 to 2.36 Å", "spin_on_each_atom": {"HSE06": 0.012, "DD-PBE0": 0.011, "r²SCAN": 0.011, "PBEsol": 0.011, "PBEsol on the mesh": 0.01}, "spin_in_its_sphere_in_HSE06": {"p": 0.005, "d": 0.001}, "isotropic_a_MHz": {"HSE06": -3.09, "DD-PBE0": -2.54, "r²SCAN": -4.08, "PBEsol": -2.83, "PBEsol on the mesh": -2.46}, "axial_b_MHz": {"HSE06": -1.78, "DD-PBE0": -1.68, "r²SCAN": -1.68, "PBEsol": -1.53, "PBEsol on the mesh": -1.19}, "principal_values_in_HSE06_MHz": [-6.66, -1.44, -1.17], "axis_of_b_in_HSE06": "0.69 -0.69 0.20"}, {"nucleus": "²⁹Si", "count": 3, "place_Å": "-4.71 4.70 -0.76", "from_the_nearest_atom_with_the_most_spin_Å": 7.74, "neighbours": "4 Si at 2.35 to 2.36 Å", "spin_on_each_atom": {"HSE06": 0.012, "DD-PBE0": 0.011, "r²SCAN": 0.011, "PBEsol": 0.011, "PBEsol on the mesh": 0.01}, "spin_in_its_sphere_in_HSE06": {"p": 0.005, "d": 0.001}, "isotropic_a_MHz": {"HSE06": -3.02, "DD-PBE0": -2.37, "r²SCAN": -4.0, "PBEsol": -2.47, "PBEsol on the mesh": -2.45}, "axial_b_MHz": {"HSE06": -1.77, "DD-PBE0": -1.67, "r²SCAN": -1.67, "PBEsol": -1.53, "PBEsol on the mesh": -1.25}, "principal_values_in_HSE06_MHz": [-6.56, -1.37, -1.13], "axis_of_b_in_HSE06": "0.69 -0.69 0.20"}, {"nucleus": "²⁹Si", "count": 3, "place_Å": "-2.02 -0.81 2.02", "from_the_nearest_atom_with_the_most_spin_Å": 3.94, "neighbours": "3 Si at 2.34 to 2.36 Å and 1 Ga at 2.36 Å", "spin_on_each_atom": {"HSE06": 0.024, "DD-PBE0": 0.022, "r²SCAN": 0.021, "PBEsol": 0.02, "PBEsol on the mesh": 0.022}, "spin_in_its_sphere_in_HSE06": {"p": 0.009, "d": 0.002}, "isotropic_a_MHz": {"HSE06": 1.08, "DD-PBE0": 0.8, "r²SCAN": -3.17, "PBEsol": -0.32, "PBEsol on the mesh": -1.1}, "axial_b_MHz": {"HSE06": -3.33, "DD-PBE0": -3.01, "r²SCAN": -2.9, "PBEsol": -2.61, "PBEsol on the mesh": -2.16}, "principal_values_in_HSE06_MHz": [-5.58, 4.67, 4.15], "axis_of_b_in_HSE06": "0.71 -0.04 -0.71"}], "agreement_between_methods": {"about": "Each is against HSE06. The overlap is 1 − Σ|s − s′|/Σ(|s| + |s′|) over all atoms, and is 1 where their spins are the same. The counts and the mean are over the shells above that have a principal value of 5 MHz or more in HSE06, and the mean is of the changes' sizes, in the principal value whose axis lies nearest to that of HSE06's largest.", "DD-PBE0": {"overlap_of_the_atoms'_spins": 0.89, "shells_with_the_same_sign_of_a": "8 of 8", "same_strongest_shell": true, "mean_change_in_the_largest_principal_value_percent": 15}, "r²SCAN": {"overlap_of_the_atoms'_spins": 0.88, "shells_with_the_same_sign_of_a": "6 of 8", "same_strongest_shell": true, "mean_change_in_the_largest_principal_value_percent": 27}, "PBEsol": {"overlap_of_the_atoms'_spins": 0.79, "shells_with_the_same_sign_of_a": "6 of 8", "same_strongest_shell": true, "mean_change_in_the_largest_principal_value_percent": 23}}, "host_crystal": {"space_group": "Fd-3m", "primitive_cell_Å": ["0.0000 2.7221 -2.7221", "-2.7221 -2.7221 0.0000", "0.0000 2.7221 2.7221"], "supercell_matrix": [[-3, -6, -3], [-3, 0, 3], [-3, 0, -3]], "nearest_image_Å": 16.3}, "run_times": ["a rough start in PBEsol or PBEsol+U, an HSE06 relaxation, and the couplings in HSE06 and then in the three other methods, and in PBEsol on a mesh, in VASP (216 atoms): 6,482 s on 32 vCPUs (AMD EPYC)."]}